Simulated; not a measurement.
{"film": "amorphous In–Zn oxide (In:Zn = 1:5)", "defect": "one added H", "method": "Plane-wave PAW DFT in VASP 6.6.1, with the potentials In_d, Ga_d_GW, Zn, O and H, at 450 eV, in a periodic amorphous cell of about 72 metal atoms, made self-consistent at the one k-point (¼, ¼, ¼). Each run begins with a rough one in PBEsol, which in a charged cell gives a BRMIX warning, as it starts from neutral atoms. Every run is a single point at a structure that r²SCAN relaxed in our DFT code, in a cell that a learned potential had quenched. A defect's structure is a minimum from a search about one site. It needn't be the lowest there, nor its charge the stable one. The cell has one defect for about 100 O, and a uniform background cancels any charge. Its O are matched to the perfect film's by the least movement, which also names any vacant site, and a distance from the defect is from the nearest of that site and its H. The O K edge is the absorption of X-rays by one O's 1s electron, in the dipole approximation, as the mean of three polarisations. The cell is made self-consistent, without spin, with a whole 1s electron or half of one taken from that O and from the cell, in the meta-GGA r²SCAN or LAK. With that density held, the empty levels are found at four special k-points. A line's energy is its level, plus the cost in total energy of the whole hole in the same functional, plus one constant for each method, which puts crystalline ZnO's highest peak at 537.6 eV, the median of seven published spectra, which span 1.1 eV. Lines are Gaussians, 1 eV wide at half height, and there are no vibrations or excitations of a second electron. Everything is for 528 to 548 eV. The edge is where the cross-section first reaches 0.25 Mb, the mean energy is weighted by it, and a peak is a maximum that stands out by 3% of the highest. An initial-state shift is the depth of r²SCAN's 1s level with no hole, less the mean in the perfect cell. For that, the levels of the half of the atoms that lie furthest from the defect are aligned with the perfect cell's. The O is the hydroxyl's, or at a vacancy the one within 4 Å whose level the vacancy changes most, up or down. It's compared with the O at the same site of the perfect film. A film's spectrum would be the mean over all its O. The initial-state shifts aren't corrected for the charged defect's periodic images or background. In, Ga and Zn count as bonded to O within 2.65, 2.35 and 2.5 Å, and to H within 2.45, 2.2 and 2.25, and H to O within 1.3.", "film's_making": "The film is modelled by 6 cubic, periodic and stoichiometric cells of 150 atoms, with no surface and no hydrogen of their own. A learned potential cooled each from a melt, at 30 K/ps from 1,900 to 700 K, at no pressure. Most compositions were cooled more slowly, but those like this one then tend to crystallise. 2 more of this film's cells were dropped for beginning to crystallise. r²SCAN relaxed the cells to zero pressure, though a cube keeps a shear stress of about 1 GPa, and aged them: it put a vacancy (neutral, and +2) or a proton at each O, or a hydride beside each metal atom, relaxed, undid that and relaxed again, and kept any form that was over 0.04 eV lower with no O–O or metal–metal bond. A wider search can still find lower ones. A sputtered or ALD film isn't made so, and its structure may differ.", "known_errors": "At three sites in r²SCAN with a whole hole, a 3×3×3 mesh in place of the four k-points changed the cross-section by 1% on average, and moved the edge and peaks by at most 0.1 eV, though a faint peak can come or go. No larger cell was tried, and no second code has repeated a spectrum.", "lab_check": "Six measured peaks of crystalline β-Ga₂O₃, In₂O₃ and Mg(OH)₂ were compared with our nearest ones. On the scale that we had fixed beforehand, from the highest peaks of ZnO and MgO, r²SCAN's with a whole hole were 1.0 eV off on average, or 30% of the peaks' spacing, which misses our bar of 15%. That matched different peaks of MgO, so after seeing the spectra we set the scale here on ZnO alone. On it the miss is 0.5 eV (15%) with a whole hole in either functional, which is no fresh test. Half a hole does as well on the oxides, but gives no separate first peak in the hydroxide. The heights weren't checked, and we found no measured spectrum of a film like these or of a defect.", "series": "O K edges: added H atoms in amorphous In–Zn oxide (In:Zn = 1:5)", "cell": {"name": "cell 2, site 94", "atoms_with_no_defect": "In12 Zn60 O78", "side_Å": 12.24, "film's_density_g/cm³": 5.92}, "charge": "+1", "hydrogen_is": "a hydroxyl", "atoms_within_4_Å_of_the_defect_or_described_below,_by_their_numbers_in_this_cell,_xyz_in_Å": "H 150: 0.00 0.00 0.00; O 94: -0.33 -0.17 -0.89; Zn 39: -1.05 -2.04 -0.49; Zn 25: -1.34 1.67 -1.01; O 125: -0.80 -1.70 1.46; O 119: -0.11 2.32 0.56; Zn 71: 1.36 -0.30 -1.94; Zn 56: 1.07 -1.27 1.92; O 85: 2.18 -1.37 0.38; O 109: 1.46 0.72 2.33; Zn 30: -2.30 -0.44 1.67; Zn 61: -0.35 1.59 2.39; In 8: 2.02 1.99 0.67; O 100: -2.81 0.84 0.29; O 135: 2.14 1.46 -1.45; O 138: 0.08 -3.49 -1.05; O 102: -2.87 -2.04 -1.09; O 77: 2.07 -2.13 -2.26; O 84: 0.40 -0.68 -3.67; O 130: -1.73 0.59 3.30; O 127: -1.45 1.87 -2.97; Zn 47: 2.17 -3.10 -0.53; Zn 38: 3.75 -0.72 1.14", "about_this_form": ["A wider search in r²SCAN has since found a lower form at this site and charge.", "The film doesn't go back once this defect is undone, so its changes include a lasting rearrangement."], "O": "atom 94", "is": "a hydroxyl's O", "neighbours_(and_how_many_O_each_metal_has)": "Zn at 1.99 Å (4 O), Zn at 2.04 Å (4 O), Zn at 2.10 Å (5 O); H at 0.966 Å", "from_the_defect_Å": 0.97, "in_the_perfect_film": "Zn at 1.93 Å (4 O), Zn at 1.99 Å (4 O), Zn at 2.04 Å (4 O), Zn at 2.07 Å (5 O)", "moved_from_there_Å": 0.38, "initial-state_shift_in_r²SCAN_eV": 0.78, "of_which_the_change_from_the_perfect_film_eV": 1.0, "absorption_in_the_perfect_film": {"cross-section_in_Mb_at_every_0.5_eV_from_528_eV": {"r²SCAN, whole hole": "0.00 0.00 0.00 0.00 0.00 0.02 0.06 0.17 0.31 0.44 0.58 0.69 0.83 0.93 0.90 0.80 0.87 0.97 0.90 0.82 0.80 0.73 0.62 0.58 0.60 0.62 0.63 0.54 0.45 0.38 0.34 0.34 0.36 0.36 0.37 0.39 0.35 0.32 0.31 0.28 0.28", "r²SCAN, half a hole": "0.00 0.00 0.00 0.01 0.03 0.07 0.14 0.24 0.33 0.43 0.51 0.64 0.82 0.93 0.87 0.87 1.01 1.03 0.95 1.03 1.06 0.90 0.78 0.74 0.78 0.85 0.80 0.68 0.58 0.49 0.46 0.46 0.45 0.45 0.48 0.45 0.40 0.37 0.33 0.31 0.34", "LAK, whole hole": "0.00 0.00 0.00 0.00 0.01 0.03 0.08 0.19 0.33 0.45 0.58 0.70 0.82 0.90 0.86 0.80 0.86 0.93 0.85 0.77 0.76 0.70 0.60 0.56 0.57 0.60 0.61 0.52 0.43 0.37 0.33 0.33 0.35 0.35 0.37 0.38 0.34 0.31 0.30 0.27 0.27"}, "peaks_in_eV_(and_Mb)": {"r²SCAN, whole hole": "534.6 (0.94), 536.5 (0.97), 540.8 (0.64), 545.5 (0.39)", "r²SCAN, half a hole": "534.5 (0.93), 536.2 (1.05), 537.8 (1.08), 540.6 (0.86), 545.0 (0.48)", "LAK, whole hole": "534.6 (0.90), 536.4 (0.93), 540.8 (0.61), 545.4 (0.38)"}, "edge_eV": {"r²SCAN, whole hole": 531.8, "r²SCAN, half a hole": 531.53, "LAK, whole hole": 531.72}, "mean_energy_eV": {"r²SCAN, whole hole": 538.54, "r²SCAN, half a hole": 538.78, "LAK, whole hole": 538.49}}, "absorption_with_the_defect": {"cross-section_in_Mb_at_every_0.5_eV_from_528_eV": {"r²SCAN, whole hole": "0.00 0.00 0.00 0.00 0.00 0.00 0.00 0.00 0.02 0.07 0.16 0.31 0.51 0.75 0.99 1.10 1.06 1.00 0.94 0.86 0.88 0.94 0.89 0.85 0.89 0.86 0.75 0.66 0.58 0.59 0.62 0.55 0.45 0.41 0.39 0.41 0.44 0.44 0.43 0.42 0.35", "r²SCAN, half a hole": "0.00 0.00 0.00 0.00 0.00 0.00 0.00 0.01 0.02 0.06 0.11 0.20 0.29 0.39 0.56 0.82 0.99 1.02 0.97 0.95 1.00 0.99 0.96 1.06 1.15 1.08 0.95 0.84 0.80 0.84 0.80 0.69 0.61 0.56 0.53 0.55 0.57 0.58 0.58 0.49 0.42", "LAK, whole hole": "0.00 0.00 0.00 0.00 0.00 0.00 0.00 0.00 0.02 0.08 0.18 0.33 0.55 0.80 1.01 1.07 1.00 0.96 0.93 0.87 0.84 0.88 0.87 0.82 0.85 0.85 0.75 0.65 0.56 0.55 0.59 0.56 0.46 0.40 0.38 0.38 0.41 0.43 0.42 0.42 0.36"}, "peaks_in_eV_(and_Mb)": {"r²SCAN, whole hole": "535.5 (1.11), 538.5 (0.94), 540.1 (0.89), 542.9 (0.62), 546.2 (0.45)", "r²SCAN, half a hole": "536.3 (1.03), 538.2 (1.01), 540.0 (1.15), 542.6 (0.84), 546.8 (0.59)", "LAK, whole hole": "535.4 (1.07), 538.7 (0.89), 540.2 (0.87), 543.1 (0.60), 546.4 (0.43)"}, "edge_eV": {"r²SCAN, whole hole": 533.33, "r²SCAN, half a hole": 533.78, "LAK, whole hole": 533.25}, "mean_energy_eV": {"r²SCAN, whole hole": 539.59, "r²SCAN, half a hole": 540.35, "LAK, whole hole": 539.53}}, "change_from_the_perfect_film_eV": {"edge": {"r²SCAN, whole hole": 1.54, "r²SCAN, half a hole": 2.25, "LAK, whole hole": 1.53}, "mean energy": {"r²SCAN, whole hole": 1.04, "r²SCAN, half a hole": 1.56, "LAK, whole hole": 1.04}}, "run_times": ["r²SCAN ground state, with core levels and field gradients, in VASP, 2 runs (150 to 151 atoms): 463 to 493 s each on 16 vCPUs (AMD EPYC, Intel Xeon).", "r²SCAN single point with a core hole, and its absorption at that density, in VASP, 2 runs (150 to 151 atoms): 1,231 to 1,538 s each on 16 vCPUs (AMD EPYC, Intel Xeon).", "r²SCAN single point with half a core hole, and its absorption at that density, in VASP, 2 runs (150 to 151 atoms): 1,249 to 2,197 s each on 16 vCPUs (AMD EPYC, Intel Xeon).", "LAK single point with a core hole, and its absorption at that density, in VASP, 2 runs (150 to 151 atoms): 1,136 to 2,073 s each on 16 vCPUs (AMD EPYC, Intel Xeon).", "LAK ground state, with core levels and field gradients, in VASP, 2 runs (150 to 151 atoms): 418 to 517 s each on 16 vCPUs (AMD EPYC, Intel Xeon)."]}